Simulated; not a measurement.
{"formula": "NiAl", "space_group": "Pm-3m", "property": "relaxed structure and ground state", "method": {"name": "revPBE+D3", "program": "dft", "in_general": "The crystal is relaxed with density functional theory in a plane-wave PAW code, using revPBE+D3, with spin. That is revPBE, a GGA functional, with the D3(BJ) correction for dispersion forces. DFT starts from a learned potential's guess (PET-MAD or PET-OMat) where that lies near the starting structure, and from the starting structure too where the guess goes far. A few collinear magnetic orders are tried wherever a moment survives, and the relaxation keeps the starting symmetry unless such an order lowers it. All this is at 0 K, for perfectly ordered crystals, without zero-point energy, spin–orbit coupling or a Hubbard U."}, "values": {"volume_Å3_per_atom": 11.46, "density_g_per_cm3": 6.21, "formation_energy_eV_per_atom": -0.714, "band_gap_eV": 0.0, "magnetic_order": "none"}, "structure": {"cell": {"a": 2.841}, "sites": [["Ni", "1a", 0, 0, 0], ["Al", "1b", 0.5, 0.5, 0.5]], "relaxed_in": "revPBE+D3", "starting_structure": "a measured one from the Crystallography Open Database", "before_relaxation": {"space_group": "Pm-3m", "cell": {"a": 2.881}, "sites": [["Ni", "1a", 0, 0, 0], ["Al", "1b", 0.5, 0.5, 0.5]]}}, "measured": ["Measured at an unlisted temperature: a = 2.881 Å (Wyckoff, Crystal Structures, volume 1, 1963; COD 9008802). The relaxed volume is 4.1% smaller."], "notes_on_the_results": {"notes": ["Relaxed NiAl: space group Pm-3m, 2 atoms in the primitive cell, 11.46 Å³ per atom, 6.21 g/cm³", "Neighbours: Ni has 8 Al at 2.46 Å and 6 Ni at 2.84 Å. Al has 8 Ni at 2.46 Å and 6 Al at 2.84 Å.", "Formation energy: −0.714 eV per atom, from ferromagnetic fcc Ni (space group Fm-3m) and fcc Al (space group Fm-3m).", "Magnetism: no moments. No lower state came from starting with parallel spins.", "Band gap (revPBE+D3): none, so it is a metal. The density of states at the Fermi level, averaged over about 0.1 eV, is 0.40 per eV per atom."]}, "run_times": {"this_calculation": ["revPBE+D3 single point, 4 runs (2 atoms): from 1 s (500 k-points, spin-polarised) to 2 s (2,916 k-points, spin-polarised, light settings) on 4 vCPUs (AMD EPYC), summing to 5 s.", "revPBE+D3 relaxation, 2 runs (2 atoms): 4 s (3,456 k-points, 5 steps) and 6 s (9,826 k-points, 4 steps) on 4 vCPUs (AMD EPYC).", "revPBE+D3 single point with band energies (2 atoms, 2,048 k-points, bands at 285 k-points): 1 s on 4 vCPUs (AMD EPYC).", "s-dftd3, D3 dispersion energies at several volumes (2 atoms): 1 s on 4 vCPUs (AMD EPYC).", "Together these used 68 vCPU-seconds."]}}